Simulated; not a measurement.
{"fragment": "Ir(CH2CHCH2)3", "formula": "IrC9H15", "covered_by": "NH*, 14 in the cell, or 7.7 a nm²", "face": "Ir(211)", "about": "Part of a network of reactions for the thermal atomic layer deposition of Ir on itself. The slab was cut from the crystal at rev-vdW-DF2's lattice (a = 3.859 Å), and is 8.5 Å thick, with its lowest 50% of atoms held. It has (111) terraces three atoms wide, between (100) steps. In rev-vdW-DF2's tests of this slab with Cl, CO and an adatom, a finer k-mesh than the energies' moved an energy of adsorption by up to 0.008 eV (0.4%), a wider cell (where the site was the same) by 0.009 eV (0.5%), and more held layers by 0.02 eV (1.2%), where the percentages are of those energies' mean size.", "method": "Plane-wave PAW DFT in our DFT code. rev-vdW-DF2 made the structures and vibrations, from starts that learned potentials proposed, and r²SCAN+rVV10, optB88-vdW and RPBE are single points on those structures. optB88-vdW is close kin to rev-vdW-DF2, so their agreement shows little. RPBE has no dispersion, so it binds large fragments too weakly, to the slab and to each other. A star marks what is adsorbed. Energies are electronic, with no zero-point energy unless they say so. PET-MAD ran with D3 dispersion. The slab is Ir120, with its lowest 60 atoms held, in a cell of 1.82 nm² by 27.5 Å, with a dipole correction. Its k-mesh is 2×2 shifted for structures and 2×2 shifted for energies, which are extrapolated from a Gaussian smearing of 0.2 eV. Each energy had a search for lower electronic states. rev-vdW-DF2's also tested for a magnet, and the other methods have spin only where it found one. In a bond or a structure the slab's atoms are marked (s) and the layer's (l), and z is from the slab's highest atom under the layer alone. Atoms count as bonded within 1.22 times the sum of their covalent radii plus 0.1 Å, and hollows of different stacking aren't told apart. Wavenumbers are with the slab held still, so by the reduced mass the stretch of a bond to one of its atoms is too low, by up to about half where that atom is much the lighter. The layer is held still too, so the stretch of a heavy atom's bond to one of its light atoms can be several times too low. The layer's copies are spectators, and whatever the equation names is added to them. Every structure has that same count, which stay whole on the slab but are arranged anew, and its energy is taken against the layer alone, as its own search arranged it, which needn't be the lowest way. What is added can squeeze the spectators into the rest of a small cell, which can cost more than on a wide face at this coverage. Only a metal atom that is added, bare or in a complex, may bond to spectators, and not if one of its ligands is their like. Any other bond to one counts as another species, and so as another step. Whether such a layer would form, or last at a process's temperature, isn't tested here.", "the_layer_alone_in_rev-vdW-DF2": {"copies_by_their_bonds": {"N to 2 Ir": 7, "N to 3 Ir": 7}}, "known_errors": ["Against 9 binding energies of H, O and small molecules on Ru, Rh and Ir, derived from measurements, the mean absolute error was 0.33 eV (29% of the mean size) in rev-vdW-DF2, 0.49 (43%) in r²SCAN+rVV10, 0.33 (29%) in optB88-vdW and 0.29 (25%) in RPBE. In rev-vdW-DF2, all of them were too strong. RPBE's error is mostly that of NH₃ and two alkanes, which it binds too weakly or not at all. In rev-vdW-DF2, 7 differences between them of over 0.2 eV (0.61 on average) were 25% off, and 100% had the right sign. So rev-vdW-DF2 missed our pass mark (0.2 eV and 25%, with differences under 50% off and 85% right in sign). Trends between faces are barely tested. No measured case had a halogen, a precursor or a large ligand, or was on Mo or a compound.", "In all 26 whole reactions that were checked against tabulated enthalpies (of metal halides, carbonyls and RuO₄), all four methods put the way from the gaseous precursor to the film too far uphill, by a mean 1.6 to 1.9 eV a molecule (47% to 57% of the mean size). Their spread doesn't show this error, and how it's shared among the steps is unknown.", "That check is of clean faces. Among spectators only two values were checked, water's binding among O on Ru and CO's barrier to burning among O on Rh (with 0.44 of a layer, against the measured 0.5), and the mean absolute error was 0.18 eV (20% of the mean size) in rev-vdW-DF2, 0.33 (37%) in r²SCAN+rVV10, 0.18 (21%) in optB88-vdW and 0.27 (30%) in RPBE. These are too few for a pass.", "A lower arrangement may exist. A fragment that is no step's reactant has seldom had such a start.", "Of 161 random states and tops on covered faces, a search twice as long from another seed found one lower by over 0.1 eV for 29 (18%), by 1.12 eV at most, and only a higher one for 25. It found one for 1 of the 2 that had none.", "In 14 random cases with no spin in the narrower cells, VASP's r²SCAN+rVV10 gave the saddles' heights over their two ends within 0.008 eV of this program's on average (1.0% of their mean size), and 0.04 eV at worst."], "search": "The learned potential PET-MAD relaxed 56 starts, and then 48 changes to the lowest. The starts brought the free molecule down onto the layer or into a hole in it, or took its poses from the clean face, so a lower form may lie behind a barrier. One more had DFT's state on the clean face, held while the spectators settled. Some were set aside, as two spectators came within bonding distance (8 starts). Another learned potential relaxed the lowest again. DFT relaxed 6 of the proposed structures.", "reaction": "Ir(CH2CHCH2)3(g) → Ir(CH2CHCH2)3*", "its_energy_eV": {"covered": {"rev-vdW-DF2": -1.86, "r²SCAN+rVV10": -2.6, "optB88-vdW": -1.73, "RPBE": 1.72, "range": "4.32 eV, 218% of their mean size (0.87 eV without RPBE)", "signs": "differ, but only by RPBE's"}, "clean": {"rev-vdW-DF2": -5.52, "r²SCAN+rVV10": -6.32, "optB88-vdW": -5.32, "RPBE": -2.86}}, "rise_from_the_clean_face_eV": {"rev-vdW-DF2": 3.66, "r²SCAN+rVV10": 3.72, "optB88-vdW": 3.6, "RPBE": 4.58, "range": "0.98 eV, 25% of their mean size (0.12 eV without RPBE)", "signs": "agree"}, "entrance": {"about": "A rough estimate of what it costs to get through the layer. PET-MAD pressed the molecule through the layer onto the slab and lifted it off in several ways, and DFT relaxed only the highest point of the lowest one or two, with the height of its centre held and springs that keep its bonds from stretching far, which can raise it. A point whose layer then moved by over 0.8 Å is passed over, so the easiest way in may be lower. It lay 2.1 Å from the slab. That is no saddle, it includes any rearranging of the layer, and the factor has no entropy. The layer moved by up to 0.4 Å in that relaxation, so a point further in may lie higher.", "above_the_free_molecule_eV": {"rev-vdW-DF2": 0.25, "r²SCAN+rVV10": -0.09, "optB88-vdW": 0.06, "RPBE": 2.45, "range": "2.54 eV, 356% of their mean size (0.34 eV without RPBE)", "signs": "differ"}, "°C": [200, 300, 400], "log10_Boltzmann_factor": {"rev-vdW-DF2": [-2.7, -2.2, -1.9], "r²SCAN+rVV10": [0.0, 0.0, 0.0], "optB88-vdW": [-0.7, -0.5, -0.5], "RPBE": [-26.1, -21.6, -18.4], "range": [26.1, 21.6, 18.4], "range_without_RPBE": [2.7, 2.2, 1.9]}}, "in_rev-vdW-DF2": {"bonded": "Ir to 5 Ir; C to 1 Ir (×5)", "bonded_on_the_clean_face": "Ir to 5 Ir; C to 1 Ir (×4); C to 2 Ir; H to 1 Ir", "bonds_to_the_slab_Å": {"Ir1–Ir(s)": [2.73, 2.82, 2.85, 2.86, 2.9], "C2–Ir(s)": [2.13], "C5–Ir(s)": [2.15], "C10–Ir(s)": [2.15], "C18–Ir(s)": [2.12], "C21–Ir(s)": [2.12]}, "own_bonds_Å": {"C2–C5": 1.43, "Ir1–C7": 2.18, "C5–C7": 1.49, "Ir1–C13": 2.29, "C10–C13": 1.46, "Ir1–C15": 2.17, "C13–C15": 1.41, "C18–C21": 1.49, "Ir1–C23": 2.18, "C21–C23": 1.49}, "bader_charge_e": -0.37, "bader_charges_e": {"Ir1": 0.33, "C2": -0.1, "C5": -0.06, "C7": -0.07, "C10": -0.1, "C13": -0.06, "C15": -0.08, "C18": -0.1, "C21": -0.07, "C23": -0.09}, "work_function_eV": {"the_layer_alone": 3.64, "with_it": 3.6}, "wavenumbers_cm-1": "68 94 104 136 158 164 172 214 241 254 287 314 344 352 365 404 424 433 453 502 526 537 577 581 720 742 750 769 802 813 883 907 912 932 947 956 967 975 991 1023 1032 1039 1041 1100 1105 1157 1165 1173 1185 1201 1238 1311 1347 1368 1385 1398 1414 1424 1438 1476 2874 2911 2912 2935 2943 2982 2994 3001 3004 3004 3009 3031 3035 3070 3083", "to_the_nearest_spectators_Å": ["H8–H(l) 2.00", "H14–H(l) 2.28", "H11–N(l) 2.58"], "structure_Å": "Ir1 0.00 0.00 0.92; C2 3.60 2.46 2.20; H3 3.11 3.41 2.46; H4 4.57 2.31 2.68; C5 2.79 1.32 1.90; H6 3.22 0.34 2.14; C7 1.30 1.37 2.00; H8 0.92 2.37 1.74; H9 1.09 1.22 3.07; C10 -1.37 -2.49 2.00; H11 -1.49 -3.57 2.18; H12 -1.92 -1.93 2.76; C13 0.03 -2.09 1.85; H14 0.61 -2.75 1.19; C15 0.75 -1.14 2.60; H16 0.34 -0.76 3.54; H17 1.84 -1.20 2.56; C18 -2.08 3.13 1.67; H19 -1.01 3.34 1.50; H20 -2.48 3.82 2.43; C21 -2.35 1.69 1.91; H22 -3.34 1.54 2.39; C23 -1.29 0.81 2.48; H24 -0.68 1.33 3.22; H25 -1.74 -0.07 2.97; Ir(s) -0.44 1.26 -1.57; Ir(s) 0.09 -1.40 -1.58; Ir(s) 1.98 0.34 -0.93; Ir(s) -2.53 0.89 -0.05; Ir(s) -1.96 -1.94 0.01; Ir(s) 3.73 2.06 0.11; Ir(s) -3.14 3.45 -0.14; H(l) 1.09 4.36 1.57; H(l) 2.67 -3.67 1.54; N(l) -0.63 -5.78 1.18"}, "run_times": ["a search for a fragment's layers with the learned potential PET-MAD (200 atoms): 4,865 s on 16 vCPUs (AMD EPYC).", "anneals by molecular dynamics, and relaxations with a learned potential, and not DFT (148 atoms): 34 s on one shared H100.", "relaxations with a learned potential, and not DFT, 2 runs (148 to 173 atoms): 1 to 2 s each on one shared H100.", "rev-vdW-DF2 relaxation of a slab in our DFT code, 10 runs (148 to 173 atoms): 391 to 2,239 s each on 16 vCPUs (AMD EPYC, Intel Xeon).", "rev-vdW-DF2 single point on a slab in our DFT code, with a search for lower electronic states, 5 runs (148 to 173 atoms): 205 to 713 s each on 16 vCPUs (AMD EPYC, Intel Xeon).", "a search for a fragment's poses with the learned potential PET-MAD (145 atoms): 1,991 s on 16 vCPUs (Intel Xeon).", "a search for a fragment's poses among spectators with the learned potential PET-MAD (173 atoms): 2,338 s on 16 vCPUs (Intel Xeon).", "a search for spectators' places around a held fragment with the learned potential PET-MAD (173 atoms): 275 s on 16 vCPUs (AMD EPYC).", "r²SCAN+rVV10 single point on a slab in our DFT code, with a search for lower electronic states, 3 runs (148 to 173 atoms): 312 to 354 s each on 16 vCPUs (AMD EPYC).", "optB88-vdW single point on a slab in our DFT code, with a search for lower electronic states, 3 runs (148 to 173 atoms): 103 to 420 s each on 16 vCPUs (AMD EPYC, Intel Xeon).", "RPBE single point on a slab in our DFT code, with a search for lower electronic states, 3 runs (148 to 173 atoms): 74 to 199 s each on 16 vCPUs (AMD EPYC, Intel Xeon).", "rev-vdW-DF2 force constants of an adsorbate by finite differences in our DFT code, 5 runs (173 atoms): 1,424 to 3,912 s each on 16 vCPUs (AMD EPYC, Intel Xeon).", "rev-vdW-DF2 relaxation with a molecule's height held in our DFT code, with the learned potential PET-MAD choosing the steps (173 atoms): 2,280 s on 16 vCPUs (Intel Xeon)."]}